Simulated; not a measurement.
{"step": "WO2F2* → WOF2* + O*", "face": "W(110)", "about": "Part of a network of reactions for the thermal atomic layer deposition of W on itself. The slab was cut from the crystal at rev-vdW-DF2's lattice (a = 3.172 Å), and is 6.7 Å thick, with its lowest 50% of atoms held. In rev-vdW-DF2's tests of this slab with Cl, CO and an adatom, a finer k-mesh than the energies' moved an energy of adsorption by up to 0.04 eV (2.1%), a wider cell (where the site was the same) by 0.010 eV (0.5%), and more held layers by 0.02 eV (0.8%), where the percentages are of those energies' mean size.", "method": "Plane-wave PAW DFT in our DFT code. rev-vdW-DF2 made the structures and vibrations, from starts that learned potentials proposed, and r²SCAN+rVV10, optB88-vdW and RPBE are single points on those structures. optB88-vdW is close kin to rev-vdW-DF2, so their agreement shows little, and RPBE has no dispersion, so it binds large fragments too weakly. A star marks what is adsorbed. Each fragment is alone in its cell on a clean face, where a film that grows is crowded and rough. Energies are electronic, with no zero-point energy unless they say so. The slab is W64, with its lowest 32 atoms held, in a cell of 1.14 nm² by 22.5 Å, with a dipole correction. Its k-mesh is 3×3 for structures and 3×3 for energies, which are extrapolated from a Gaussian smearing of 0.2 eV. Each energy had a search for lower electronic states. rev-vdW-DF2's also tested for a magnet, and the other methods have spin only where it found one. Wavenumbers are with the slab held still, so by the reduced mass the stretch of a bond to one of its atoms is too low, by up to about half where that atom is much the lighter. Reactants and products are each at their lowest found, and apart, from runs that aren't among those timed here. Free molecules and solids were relaxed in rev-vdW-DF2 too, in cells and meshes of their own, and each method has one cutoff for them and the slab. Atoms count as bonded within 1.22 times the sum of their covalent radii plus 0.1 Å, and hollows of different stacking aren't told apart.", "search": "The learned potential PET-MAD began 18 scans and 40 guesses with the bonds half made, and refined the lowest, which it also tried at 24 other places. Another learned potential climbed from 32 copies of the lowest tops. DFT tried 4 of the lowest paths, and a lower one may exist. Moves between sites and conformers are taken to be faster than the step. One calculator jumped between all these structures, which is the likely cause of any warning on its trajectory's energy.", "known_errors": ["Against 15 barriers of small molecules on Ru, Rh, Ir and NiAl, derived from measurements (three are those of functionals that match molecular beams, one of them RPBE), the mean absolute error was 0.41 eV (46% of the mean size) in rev-vdW-DF2, 0.50 (55%) in r²SCAN+rVV10, 0.35 (39%) in optB88-vdW and 0.16 (18%) in RPBE. On average rev-vdW-DF2 put the 7 from the gas 0.56 eV (77%) too low, the 5 splittings on the surface 0.29 eV (31%) too low and the 3 recombinations 0.28 eV (22%) too high. In rev-vdW-DF2, 29 differences between them of over 0.2 eV (0.87 on average) were 58% off, and 86% had the right sign. So rev-vdW-DF2 missed our pass mark (0.2 eV and 25%, with differences under 50% off and 85% right in sign). RPBE met it. Trends between faces are barely tested. No measured case had a halogen, a precursor or a large ligand, or was on Mo or a silicide.", "In all 26 whole reactions that were checked against tabulated enthalpies (of metal halides, carbonyls and RuO₄), all four methods put the way from the gaseous precursor to the film too far uphill, by a mean 1.6 to 1.9 eV a molecule (47% to 57% of the mean size). Their spread doesn't show this error, and how it's shared among the steps is unknown.", "A random 162 steps were searched again on PET-MAD alone, about three times as hard and from another seed. In rev-vdW-DF2 its top was over 0.1 eV lower (about 14% of a typical barrier) in 24, and that much higher in 11. Only 10 of the lower ones were converged saddles that lead to the products, and those were at most 0.5 eV lower.", "As a test of the program alone, VASP made r²SCAN+rVV10 single points on the same structures for 1099 steps of smaller fragments without spin. Its barriers differed from our DFT code's by a mean 0.004 eV (0.6% of their mean size), and by at most 0.03."], "outcome": "The top is a saddle that was converged on DFT's forces, with a negative curvature along its mode. DFT relaxations from its two sides gave the structures before and after it. Those could stop at 0.05 eV/Å, so either may be a shelf and no true minimum.", "top_above_the_reactants_eV": {"rev-vdW-DF2": 0.27, "r²SCAN+rVV10": 0.26, "optB88-vdW": 0.24, "RPBE": 0.12, "range": "0.15 eV, 67% of their mean size (0.03 eV without RPBE)"}, "top_above_the_free_molecule_eV": {"rev-vdW-DF2": -3.48, "r²SCAN+rVV10": -4.08, "optB88-vdW": -3.46, "RPBE": -2.12, "range": "1.96 eV, 60% of their mean size (0.62 eV without RPBE)", "signs": "agree"}, "reaction_energy_eV": {"rev-vdW-DF2": -0.53, "r²SCAN+rVV10": -0.55, "optB88-vdW": -0.56, "RPBE": -0.66, "range": "0.13 eV, 23% of their mean size (0.03 eV without RPBE)", "signs": "agree"}, "rates": {"about": "By transition-state theory, at kT/h over the highest in free energy of the top and the two sides, with no tunnelling, diffusion or count of equivalent paths. Where two fragments meet, a constant is per site, and is to be multiplied by both coverages. The adsorbate's atoms vibrate harmonically on a rigid slab, with imaginary modes and those under 50 cm⁻¹ raised to that, which understates the entropy of what is loosely bound.", "°C": [200, 300, 400], "forward": {"rev-vdW-DF2_zero_point_change_to_the_top_eV": -0.01, "rev-vdW-DF2_prefactor_over_the_top_at_300_°C_per_s": "3.6e+12", "log10_rate_constant_per_s": {"rev-vdW-DF2": [9.8, 10.3, 10.6], "r²SCAN+rVV10": [9.9, 10.3, 10.7], "optB88-vdW": [10.1, 10.6, 10.9], "RPBE": [11.3, 11.5, 11.7], "range": [1.5, 1.2, 1.1], "range_without_RPBE": [0.3, 0.3, 0.3]}}, "backward": {"rev-vdW-DF2_zero_point_change_to_the_top_eV": -0.01, "rev-vdW-DF2_prefactor_over_the_top_at_300_°C_per_s": "3.3e+12", "log10_rate_constant_per_s": {"rev-vdW-DF2": [4.1, 5.6, 6.6], "r²SCAN+rVV10": [4.0, 5.5, 6.5], "optB88-vdW": [4.1, 5.6, 6.6], "RPBE": [4.3, 5.8, 6.8], "range": [0.3, 0.3, 0.3], "range_without_RPBE": [0.1, 0.1, 0.1]}}, "from_the_gas": {"about": "Of an ideal gas that is trapped at every collision, and then either leaves or takes this step, on 15 sites a nm².", "collisions_per_site_and_s_at_10_Pa": [5100.0, 4600.0, 4200.0], "log10_chance_per_collision": {"rev-vdW-DF2": [0.0, 0.0, 0.0], "r²SCAN+rVV10": [0.0, 0.0, 0.0], "optB88-vdW": [0.0, 0.0, 0.0], "RPBE": [0.0, 0.0, 0.0], "range": [0.0, 0.0, 0.0], "range_without_RPBE": [0.0, 0.0, 0.0]}}}, "in_rev-vdW-DF2": {"apart": {"WO2F2*": "W to 4 W; O to 3 W (×2)", "WOF2*": "W to 4 W; F to 1 W; O to 1 W", "O*": "O to 3 W"}, "along_the_path": {"before": {"eV_against_the_top_on_the_structures_mesh": -0.19, "parting_W1–O4_Å": 2.14, "bonded": "W to 3 W; O to 3 W; O to 2 W"}, "top": {"eV_against_the_top_on_the_structures_mesh": 0.0, "parting_W1–O4_Å": 2.71, "bonded": "W to 3 W; O to 3 W; O to 2 W"}, "after": {"eV_against_the_top_on_the_structures_mesh": -0.54, "parting_W1–O4_Å": 3.59, "bonded": "W to 4 W; F to 1 W; O to 3 W; O to 2 W"}}, "at_the_top": {"bonds_to_the_slab_Å": {"W1–W(s)": [2.47, 2.94, 3.27], "O4–W(s)": [2.06, 2.1, 2.14], "O5–W(s)": [2.18, 2.24]}, "own_bonds_Å": {"W1–F2": 1.87, "W1–F3": 1.87, "W1–O5": 1.88}, "bader_charge_e": -1.71, "bader_charges_e": {"W1": 1.75, "F2": -0.62, "F3": -0.62, "O4": -1.14, "O5": -1.09}, "work_function_eV": {"clean": 5.02, "with_it": 5.23}, "d_band_centre_of_the_bonded_atoms_when_clean_eV": 0.0, "largest_move_of_a_slab_atom_Å": 0.12, "wavenumbers_cm-1": "52i 68 99 131 143 169 194 209 320 340 369 477 622 630 644", "structure_Å": "W1 0.00 0.00 2.24; F2 -1.26 -0.76 3.38; F3 1.56 -0.55 3.11; O4 -2.42 0.80 1.31; O5 0.37 1.80 1.81; W(s) 1.77 1.68 0.07; W(s) -0.02 -1.01 -0.01; W(s) -0.95 1.76 0.08; W(s) -2.75 -0.87 0.09; W(s) -3.74 1.74 0.04"}}, "notes": ["No barrier was sought between the gas and its adsorbed state."], "run_times": ["a search for a fragment's poses with the learned potential PET-MAD (69 atoms): 467 s on 16 vCPUs (AMD EPYC).", "a search for a step's saddles with the learned potential PET-MAD (69 atoms): 621 s on 16 vCPUs (AMD EPYC).", "rev-vdW-DF2 search for a saddle and its ends in our DFT code, with the learned potential PET-MAD choosing the steps, 2 runs (69 atoms): 1,147 to 4,574 s each on 16 vCPUs (AMD EPYC, Intel Xeon).", "rev-vdW-DF2 relaxation of a slab in our DFT code (64 atoms): 78 s on 16 vCPUs (Intel Xeon).", "rev-vdW-DF2 single point on a slab in our DFT code, with a search for lower electronic states, 3 runs (64 to 69 atoms): 35 to 388 s each on 16 vCPUs (AMD EPYC).", "r²SCAN+rVV10 single point on a slab in our DFT code, with a search for lower electronic states, 2 runs (64 to 69 atoms): 191 to 196 s each on 16 vCPUs (AMD EPYC, Intel Xeon).", "optB88-vdW single point on a slab in our DFT code, with a search for lower electronic states, 2 runs (64 to 69 atoms): 53 to 75 s each on 16 vCPUs (AMD EPYC).", "RPBE single point on a slab in our DFT code, with a search for lower electronic states, 2 runs (64 to 69 atoms): 36 to 49 s each on 16 vCPUs (AMD EPYC, Intel Xeon).", "searches for saddles and their ends with a learned potential, and not DFT (69 atoms): 7 s on one shared H100.", "rev-vdW-DF2 force constants of an adsorbate by finite differences in our DFT code (69 atoms): 959 s on 16 vCPUs (Intel Xeon)."]}